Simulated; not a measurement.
{"formula": "C12H11NO4", "space_group": "P-1", "property": "band gap", "method": {"name": "HSE06, without phonons or spin–orbit coupling, but for the values that name the coupling", "program": "dft", "known_error": ""}, "notes": ["HSE06's band edges were sought on its k-mesh, at points where the ground state's bands lie at or near their edges, and where its own levels pointed to a narrower gap. So a place that symmetry doesn't fix is usually taken from those bands, and is only rough.", "Coordinates of k are in the reciprocal axes of the conventional cell."], "values": {"band_gap_eV": 3.92, "gap_type": "indirect", "valence_top_at": "zone-boundary point k = (0.5, 0, −0.5)", "conduction_bottom_at": "zone-boundary point k = (0, 0.5, 0)", "least_direct_gap_eV": 4.0, "least_direct_gap_at": "near k = (−0.18, 0.38, 0.08)", "band_gap_with_spin_orbit_eV": 3.92}, "structure": {"cell": {"a": 6.877, "b": 8.542, "c": 8.954, "alpha": 90.59, "beta": 104.61, "gamma": 91.59}, "sites": [["C", "2i", 0.1651, 0.2315, 0.4089], ["C", "2i", 0.1737, 0.3507, 0.286], ["C", "2i", 0.2045, 0.3211, 0.5554], ["C", "2i", 0.2158, 0.2776, 0.7054], ["C", "2i", 0.226, 0.0693, 0.3925], ["C", "2i", 0.2455, 0.4764, 0.521], ["C", "2i", 0.2556, 0.9186, 0.011], ["C", "2i", 0.2689, 0.3921, 0.8223], ["C", "2i", 0.2485, 0.636, 0.2864], ["C", "2i", 0.3015, 0.591, 0.6354], ["C", "2i", 0.3125, 0.5455, 0.7868], ["C", "2i", 0.3112, 0.0256, 0.2598], ["H", "2i", 0.1333, 0.8547, 0.9317], ["H", "2i", 0.1823, 0.6189, 0.1631], ["H", "2i", 0.1834, 0.1571, 0.7308], ["H", "2i", 0.2729, 0.3627, 0.9404], ["H", "2i", 0.2916, 0.0091, 0.4995], ["H", "2i", 0.1692, 0.7277, 0.3296], ["H", "2i", 0.299, 0.0237, 0.9581], ["H", "2i", 0.3359, 0.7112, 0.6112], ["H", "2i", 0.3557, 0.6328, 0.8787], ["H", "2i", 0.3868, 0.847, 0.0512], ["H", "2i", 0.4076, 0.6694, 0.3068], ["O", "2i", 0.0202, 0.1049, 0.3667], ["O", "2i", 0.145, 0.3249, 0.148], ["O", "2i", 0.1773, 0.9628, 0.1405], ["O", "2i", 0.4901, 0.0426, 0.2698], ["N", "2i", 0.2226, 0.4914, 0.3618]], "relaxed_in": "r²SCAN+rVV10", "starting_structure": "a measured one from the Crystallography Open Database"}, "ground_state": {"method": "r²SCAN+rVV10", "program": "dft", "energy_above_hull_meV_per_atom": 259, "band_gap_eV": 3.12, "magnetic_order": "none"}, "notes_on_the_results": {"notes": ["Spin–orbit coupling doesn't change the gap in r²SCAN on this structure, and so is taken not to change HSE06's.", "The remaining notes are on the crystal's structure and ground state.", "Its volume ends 7% smaller than in the measured structure from which it began. The calculation leaves out thermal and zero-point expansion."]}, "run_times": {"this_property": ["HSE06 single point with band energies (56 atoms, 12 k-points, bands at 7 k-points): 44 s on 16 vCPUs (Intel Xeon).", "r²SCAN single point, 2 runs (56 atoms): 5 s (24 k-points) and 10 s (72 k-points) on 16 vCPUs (AMD EPYC).", "r²SCAN single point with band energies, 3 runs (56 atoms, 24 k-points): from 15 s (bands at 67 k-points) to 51 s (bands at 107 k-points) on 16 vCPUs, summing to 89 s.", "r²SCAN+SOC single point with band energies (56 atoms, 24 k-points, with a search for the band edges over many further k-points): 16 s on 16 vCPUs (AMD EPYC).", "Together these used 44 vCPU-minutes.", "Of these, the runs added for a study of the band edges with spin–orbit coupling (methods run: r²SCAN, r²SCAN+SOC) used 32 vCPU-minutes.", "A calculation may also rest on runs that weren't added for it."]}}